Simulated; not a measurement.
{"formula": "Ti2RhAl", "space_group": "I4/mmm", "property": "plasma frequency and Fermi velocity", "method": {"name": "r²SCAN", "program": "The DFT code and BoltzTraP2 26.3.1", "known_error": "In our tests on 28 metals, its plasma frequencies missed the measured ones by 13% in the median and were mostly too high, most of all in the magnets Fe and FeSn, at 1.7 and 2.6 times the measured."}, "notes": ["BoltzTraP2 interpolated the bands from 278 irreducible k-points. The sums over the Fermi surface are at 300 K, without spin–orbit coupling. The plasma frequency is Drude's, unscreened. All electrons are taken to have one mean free path λ, which isn't calculated. Correlations that make electrons heavier are left out.", "These are the figures of the magnetic order that is given, and can change much with that order.", "The remaining notes are on the crystal's structure and ground state.", "r²SCAN can give a metal moments that are too large, or that the real one lacks, and can choose the wrong order."], "values": {"plasma_frequency_eV": 2.23, "rms_fermi_velocity_1e5_m_per_s": 2.43, "resistivity_times_mean_free_path_1e-16_ohm_m2": 25.3, "lowest_plasma_frequency_eV": 1.52, "highest_plasma_frequency_eV": 2.51, "resistivity_times_mean_free_path_along_best_axis_1e-16_ohm_m2": 20.5, "resistivity_times_mean_free_path_along_worst_axis_1e-16_ohm_m2": 48.3}, "structure": {"cell": {"a": 4.24, "c": 13.612}, "sites": [["Ti", "4c", 0, 0.5, 0], ["Ti", "4e", 0, 0, 0.1319], ["Rh", "4d", 0, 0.5, 0.25], ["Al", "4e", 0, 0, 0.3596]], "relaxed_in": "r²SCAN", "starting_structure": "a calculated one from the Alexandria database"}, "ground_state": {"method": "r²SCAN", "program": "dft", "energy_above_hull_meV_per_atom": 64, "magnetic_order": "antiferromagnetic"}, "notes_on_the_results": {"notes": ["The plasma frequency is 2.51 eV in the ab plane and 1.52 along c, with a root mean square of 2.23. On their own k-mesh, these sums have 0.49 states per eV and atom at the Fermi level.", "The resistivity times λ is 20.5 × 10⁻¹⁶ Ω m² in the ab plane and 48.3 along c, with a harmonic mean of 25.3."]}, "run_times": {"this_property": ["r²SCAN single point with band energies, 3 runs (8 atoms, 800 k-points, spin-polarised): from 15 s (bands at 320 k-points) to 31 s (bands at 278 k-points) on 16 vCPUs, summing to 77 s.", "BoltzTraP2, band interpolation and Boltzmann transport, 2 runs (8 atoms, 12 bands): 5 s (110 irreducible k-points) and 5 s (278 irreducible k-points) on 4 vCPUs (Intel Xeon).", "Together these used 21 vCPU-minutes."]}}